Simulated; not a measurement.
{"material": "amorphous SiO₂/largely crystalline HfO₂ with an oxide layer of Pm, at 10.9×10¹⁴ cations/cm²", "family": "thinner and thicker dipole layers between amorphous silica and largely crystalline hafnia", "design": {"dopant": "Pm", "codopant": null, "share": 50, "cations": 12}, "added_cations_1e14_per_cm2": {"Pm": 10.88}, "method": "Learned potentials made this structure. NEP89 quenched the two films, and PET-MAD relaxed them, and then, with every mass set to 25 u, melted the middle of the stack at 5000 K, held it at 3200 K for 4.5 ps, cooled it to 1400 K in 9 ps and then to 100 K, and relaxed it. r²SCAN in our DFT code at 500 eV (PAW, Γ point, dipole correction) then relaxed it for up to 12 steps, towards 0.12 eV/Å. Atoms tagged 0 stayed where the potentials put them, and those tagged 2 moved as one body. The undoped stacks' and crystalline oxides' values were calculated beforehand in our DFT code, with the same PAW files. A threshold shift is the vacuum step of a blank, which is the same stack with a layer of HfO₂, less this stack's. The learned potential is poor for open 4f shells, so it melted La in place of Pm, and only the DFT relaxation tells the two apart. There Pm is trivalent, with its 4f electrons held in the core, so their levels are left out of the gap. The blank's layer has as many cations as this one. What HSE06 adds to the blank is taken from a blank with eight. No cell was tested for whether bonds still join the silica to the hafnia.", "check_against_measurements": "At this dose the method failed its check. With La, Al and Y, mean shifts from the blank were 0.37 V off, where predicting no shift gives 0.29, though the three came out in the measured order. From the stack with no layer, which wasn't the check's zero, they were 0.20 V off. The measured values were interpolated or scaled from other doses, and the other elements and quantities are unchecked at this one. No measured shift was compared for Pm.", "limits": "There is no silicon channel, gate metal or fixed charge, and the layer was put at the interface by hand. The potentials have no explicit long-range electrostatics. PET-MAD's energies favour large dipoles more than r²SCAN's do, so it probably exaggerates differences between layers. The slab's free faces can set its gap. The melt's height is fixed by an assumed volume for each oxide, which the added thickness mostly repeats.", "note": "This is one small glass. Its step scatters from glass to glass by 0.6 to 1.2 V, depending on the layer, so only the mean of many is a prediction. A state's shares are as our DFT code divides it among the atoms, and another division would give other shares.", "caution": "Some of these results are doubtful; see the notes after them.", "zero_of_the_shifts": "The blank only adds HfO₂ to HfO₂, which should shift nothing, yet its vacuum step lies 0.41 ± 0.05 V from that of the stack with no layer, for an unknown cause. So the zero of these shifts is unsure by about that much, and those from the blank were mostly more negative than the measured ones.", "threshold_shift_of_all_cells_V": {"mean": -0.833, "standard_error": 0.078, "cells": 128, "mean_from_the_stack_with_no_layer": -0.423}, "r2SCAN": {"vacuum_step_hafnia_less_silica_eV": -0.322, "slab_gap_eV": 4.133, "highest_filled_state_shares": {"O": 0.95, "Si": 0.0, "Hf": 0.04, "Pm": 0.0}, "lowest_empty_state_shares": {"O": 0.6, "Si": 0.15, "Hf": 0.01, "Pm": 0.25}, "threshold_shift_V": -0.423, "largest_force_left_eV_per_angstrom": 0.275, "dopants": {"Pm": {"effective_coordination_number": 5.57, "oxygen_bond_angstrom": 2.373, "share_of_its_oxygens_on_Si": 0.45, "share_of_its_oxygens_on_Hf": 0.42}}, "Si_O_Si_bridges": 40, "oxygens_on_one_Si": 16, "O_O_bonds": 0}, "structure_from_the_learned_potentials": {"cell_angstrom": [10.5, 10.5, 31.0], "elements": "O O O Si O Si O Si O O O Si Si O Si O Si O O Si O O O Si Si O O O Si Si O Si O Si O Si O Si O Si O O Si O Si O O O O Si O O O O O O O O O O Si O Si O Si O O O O O Si O Hf Hf O Hf O O O O O O Hf O Hf Hf O Hf O Hf O O O O O Hf Hf Hf O O Hf O Hf O O O O Hf Hf O O O Hf O O O Hf O O Hf O O O Hf O O O O O O Hf O Hf O O O Hf O O Hf O O Hf O O Pm Pm O Pm O Pm Pm Pm O Pm O O Pm Pm O O Pm O Pm O O Pm O O O O O O O", "tags": "111010011010001111101001000000111001010101100100101101010011110010001110222112122122121111221112111212121121212122121122212221212111212212121221111111111111111111111111111111", "positions_angstrom": [[2.462, 6.012, 10.116], [6.218, 8.513, 10.1], [4.889, 0.286, 10.067], [3.048, 6.274, 8.636], [5.621, 6.018, 10.255], [3.704, 4.766, 6.17], [3.866, 1.414, 7.681], [8.007, 10.124, 13.076], [8.275, 2.962, 12.342], [5.513, 8.206, 5.556], [6.386, 4.422, 12.16], [8.765, 9.824, 6.488], [5.03, 0.634, 8.498], [2.208, 0.648, 5.732], [2.679, 9.836, 11.684], [5.751, 8.877, 14.761], [5.639, 7.285, 9.206], [4.228, 9.187, 11.874], [8.497, 1.606, 10.019], [8.962, 6.721, 6.68], [5.463, 6.751, 12.908], [8.94, 5.704, 7.959], [10.147, 10.12, 5.644], [2.384, 4.948, 11.33], [7.987, 1.631, 8.475], [7.657, 6.452, 5.709], [0.04, 3.918, 9.116], [5.44, 9.821, 7.606], [5.764, 9.775, 5.999], [8.961, 4.293, 8.756], [8.603, 8.614, 13.041], [4.952, 10.199, 15.339], [0.918, 1.364, 9.295], [3.611, 1.467, 6.08], [2.461, 5.691, 5.567], [5.331, 5.607, 11.815], [8.666, 0.412, 7.678], [7.983, 4.5, 11.783], [1.766, 6.825, 7.814], [0.979, 10.196, 9.318], [6.324, 6.992, 7.753], [8.19, 4.489, 10.163], [5.56, 9.67, 11.054], [6.371, 1.542, 8.548], [6.106, 6.777, 6.148], [3.893, 4.804, 11.996], [8.414, 3.063, 7.826], [5.112, 5.533, 5.744], [1.778, 8.688, 12.436], [1.471, 6.856, 6.205], [6.678, 10.231, 12.076], [10.374, 9.317, 10.097], [4.819, 0.511, 5.404], [1.378, 5.46, 12.456], [8.879, 8.308, 7.084], [2.191, 3.485, 10.601], [3.632, 4.993, 7.791], [3.628, 3.132, 5.758], [2.62, 0.756, 12.401], [9.191, 0.488, 12.32], [9.106, 1.841, 11.49], [7.889, 0.338, 14.517], [1.202, 9.896, 6.15], [1.726, 8.403, 5.671], [10.249, 7.759, 16.442], [1.096, 9.805, 7.755], [4.09, 7.516, 8.834], [7.354, 10.024, 5.672], [8.681, 5.744, 12.489], [2.38, 9.861, 10.09], [0.829, 2.797, 10.025], [10.402, 6.494, 5.938], [4.083, 9.338, 25.162], [9.339, 9.333, 25.174], [5.229, 0.585, 25.596], [4.834, 5.568, 16.771], [4.39, 2.132, 19.844], [0.303, 2.333, 23.778], [1.691, 7.606, 21.933], [5.555, 5.837, 23.777], [5.225, 4.088, 25.591], [4.382, 9.482, 19.831], [4.079, 5.834, 25.162], [8.085, 2.333, 23.591], [5.599, 0.572, 20.422], [1.42, 0.585, 24.06], [0.79, 3.843, 17.417], [0.26, 7.478, 19.94], [7.177, 2.096, 16.851], [8.224, 5.811, 21.439], [0.306, 9.334, 23.779], [8.081, 5.836, 23.591], [9.448, 7.506, 21.586], [1.794, 2.628, 19.853], [4.213, 0.55, 21.839], [1.415, 7.584, 24.056], [5.678, 3.922, 20.129], [3.007, 2.273, 21.442], [6.915, 4.037, 21.897], [2.789, 0.59, 25.535], [2.95, 9.315, 21.4], [10.482, 7.579, 25.589], [2.902, 5.861, 21.528], [5.225, 7.585, 25.593], [9.615, 2.645, 19.778], [6.915, 0.568, 21.952], [8.043, 0.585, 25.553], [5.725, 7.71, 19.981], [4.08, 2.334, 25.164], [1.78, 8.971, 19.743], [2.828, 5.831, 23.573], [6.671, 5.787, 19.992], [1.416, 4.083, 24.057], [2.834, 9.346, 23.574], [8.772, 8.499, 16.39], [5.56, 9.338, 23.783], [8.368, 2.325, 21.474], [6.939, 2.265, 19.933], [2.786, 4.086, 25.53], [9.337, 2.33, 25.174], [0.3, 5.832, 23.774], [9.277, 3.394, 15.332], [8.04, 7.585, 25.547], [6.671, 4.085, 24.073], [10.482, 4.082, 25.592], [4.738, 4.388, 18.402], [2.833, 2.332, 23.573], [2.003, 0.564, 17.534], [2.786, 7.587, 25.525], [9.466, 4.1, 21.827], [8.376, 9.303, 21.384], [6.563, 5.41, 15.835], [9.334, 5.831, 25.173], [3.368, 9.791, 15.164], [8.039, 4.084, 25.547], [8.089, 9.342, 23.592], [0.39, 4.149, 20.347], [10.486, 0.582, 25.594], [6.926, 7.651, 21.826], [6.675, 0.586, 24.077], [4.182, 7.372, 21.215], [5.559, 2.335, 23.784], [6.67, 7.586, 24.074], [1.746, 0.551, 21.756], [3.882, 4.043, 15.77], [0.397, 0.556, 19.484], [10.321, 7.67, 11.688], [0.936, 8.73, 15.882], [3.118, 8.857, 17.567], [1.789, 2.36, 14.976], [7.561, 7.093, 14.607], [3.481, 2.439, 13.62], [3.541, 7.767, 13.979], [1.676, 4.057, 21.974], [7.633, 10.298, 17.311], [9.541, 5.648, 19.799], [5.062, 7.245, 18.171], [0.727, 4.533, 15.206], [2.938, 2.751, 17.639], [0.042, 2.544, 11.413], [5.208, 10.28, 16.952], [0.596, 0.5, 15.64], [9.528, 9.118, 19.658], [8.924, 3.347, 17.637], [0.279, 7.326, 17.912], [1.664, 5.797, 19.969], [7.116, 2.674, 14.772], [9.386, 0.578, 21.464], [9.654, 0.952, 17.43], [4.146, 4.211, 21.373], [9.965, 6.509, 15.41], [6.921, 9.466, 19.8], [3.46, 6.861, 16.035], [5.15, 1.154, 14.592]]}, "structure_after_r2SCAN": {"cell_angstrom": [10.5, 10.5, 31.0], "elements": "O O O Si O Si O Si O O O Si Si O Si O Si O O Si O O O Si Si O O O Si Si O Si O Si O Si O Si O Si O O Si O Si O O O O Si O O O O O O O O O O Si O Si O Si O O O O O Si O Hf Hf O Hf O O O O O O Hf O Hf Hf O Hf O Hf O O O O O Hf Hf Hf O O Hf O Hf O O O O Hf Hf O O O Hf O O O Hf O O Hf O O O Hf O O O O O O Hf O Hf O O O Hf O O Hf O O Hf O O Pm Pm O Pm O Pm Pm Pm O Pm O O Pm Pm O O Pm O Pm O O Pm O O O O O O O", "tags": "111010011010001111101001000000111001010101100100101101010011110010001110222112122122121111221112111212121121212122121122212221212111212212121221111111111111111111111111111111", "positions_angstrom": [[2.456, 5.963, 10.085], [6.172, 8.472, 10.111], [4.844, 0.288, 10.045], [3.048, 6.274, 8.636], [5.567, 5.908, 10.144], [3.704, 4.766, 6.17], [3.866, 1.414, 7.681], [7.957, 10.08, 12.936], [8.176, 2.889, 12.3], [5.513, 8.206, 5.556], [6.238, 4.257, 12.031], [8.765, 9.824, 6.488], [5.03, 0.634, 8.498], [2.208, 0.648, 5.732], [2.572, 9.736, 11.634], [5.79, 8.88, 14.504], [5.626, 7.251, 9.197], [4.177, 9.217, 11.848], [8.496, 1.571, 10.007], [8.962, 6.721, 6.68], [5.448, 6.703, 12.697], [8.94, 5.704, 7.959], [10.147, 10.12, 5.644], [2.288, 4.9, 11.268], [7.987, 1.631, 8.475], [7.657, 6.452, 5.709], [0.04, 3.918, 9.116], [5.44, 9.821, 7.606], [5.764, 9.775, 5.999], [8.961, 4.293, 8.756], [8.464, 8.556, 12.874], [4.803, 10.141, 14.945], [0.82, 1.281, 9.347], [3.611, 1.467, 6.08], [2.461, 5.691, 5.567], [5.247, 5.494, 11.69], [8.666, 0.412, 7.678], [7.843, 4.395, 11.694], [1.766, 6.825, 7.814], [0.921, 10.085, 9.349], [6.324, 6.992, 7.753], [8.106, 4.404, 10.102], [5.507, 9.665, 11.016], [6.371, 1.542, 8.548], [6.106, 6.777, 6.148], [3.777, 4.794, 11.987], [8.414, 3.063, 7.826], [5.112, 5.533, 5.744], [1.802, 8.453, 12.308], [1.471, 6.856, 6.205], [6.656, 10.297, 11.948], [10.392, 9.157, 10.153], [4.819, 0.511, 5.404], [1.224, 5.404, 12.331], [8.879, 8.308, 7.084], [2.168, 3.4, 10.598], [3.632, 4.993, 7.791], [3.628, 3.132, 5.758], [2.279, 0.606, 12.379], [9.217, 0.438, 12.282], [9.087, 1.802, 11.478], [7.838, 0.32, 14.355], [1.202, 9.896, 6.15], [1.726, 8.403, 5.671], [10.076, 7.584, 15.731], [1.096, 9.805, 7.755], [4.09, 7.516, 8.834], [7.354, 10.024, 5.672], [8.436, 5.712, 12.341], [2.378, 9.806, 10.032], [0.779, 2.737, 10.019], [10.402, 6.494, 5.938], [3.92, 8.894, 24.365], [9.176, 8.889, 24.378], [5.066, 0.14, 24.799], [4.567, 5.298, 16.206], [4.289, 1.753, 19.052], [0.14, 1.888, 22.981], [1.555, 7.176, 21.145], [5.392, 5.392, 22.98], [5.062, 3.643, 24.795], [4.233, 9.048, 19.085], [3.916, 5.39, 24.365], [7.922, 1.889, 22.794], [5.462, 0.157, 19.589], [1.258, 0.14, 23.263], [0.577, 3.552, 17.25], [0.086, 7.016, 19.089], [6.85, 1.892, 16.412], [8.1, 5.353, 20.638], [0.143, 8.89, 22.982], [7.918, 5.392, 22.794], [9.313, 7.046, 20.754], [1.7, 2.132, 19.142], [4.08, 0.129, 21.022], [1.252, 7.139, 23.259], [5.521, 3.518, 19.403], [2.911, 1.844, 20.689], [6.754, 3.614, 21.129], [2.626, 0.145, 24.738], [2.784, 8.87, 20.618], [10.32, 7.135, 24.793], [2.759, 5.426, 20.744], [5.062, 7.141, 24.796], [9.579, 2.101, 19.174], [6.755, 0.134, 21.136], [7.88, 0.141, 24.756], [5.611, 7.309, 19.216], [3.917, 1.89, 24.367], [1.632, 8.526, 18.918], [2.665, 5.387, 22.776], [6.536, 5.351, 19.186], [1.254, 3.638, 23.26], [2.671, 8.901, 22.778], [8.53, 8.123, 15.892], [5.398, 8.893, 22.986], [8.25, 1.883, 20.732], [6.871, 1.905, 19.161], [2.623, 3.642, 24.734], [9.174, 1.886, 24.377], [0.137, 5.388, 22.977], [8.931, 3.557, 15.14], [7.877, 7.141, 24.751], [6.508, 3.641, 23.276], [10.319, 3.637, 24.795], [4.386, 4.145, 17.832], [2.67, 1.888, 22.777], [1.816, 0.306, 16.949], [2.623, 7.142, 24.728], [9.31, 3.701, 21.012], [8.245, 8.864, 20.577], [6.252, 5.074, 15.173], [9.172, 5.387, 24.376], [3.293, 9.54, 14.747], [7.876, 3.64, 24.75], [7.926, 8.898, 22.795], [0.316, 3.714, 19.477], [10.324, 0.138, 24.798], [6.785, 7.238, 21.025], [6.512, 0.142, 23.28], [4.046, 6.909, 20.395], [5.396, 1.891, 22.987], [6.507, 7.142, 23.277], [1.594, 0.078, 20.958], [3.662, 3.742, 15.224], [0.261, 0.119, 18.826], [10.27, 7.477, 11.943], [0.682, 8.713, 15.406], [3.012, 8.67, 16.975], [1.441, 2.38, 14.716], [7.393, 6.9, 14.226], [3.162, 2.418, 13.363], [3.52, 7.606, 13.632], [1.527, 3.642, 21.169], [7.409, 10.037, 16.582], [9.368, 5.184, 18.963], [5.004, 6.997, 17.366], [0.423, 4.508, 15.195], [2.74, 2.408, 17.074], [-0.019, 2.584, 11.42], [4.971, 10.248, 16.579], [0.357, 0.423, 15.164], [9.434, 8.692, 18.861], [8.621, 2.872, 17.276], [0.087, 6.706, 17.007], [1.538, 5.413, 19.181], [6.812, 2.75, 14.482], [9.248, 0.097, 20.744], [9.4, 0.667, 16.866], [4.013, 3.756, 20.675], [9.941, 6.586, 14.414], [6.801, 9.071, 18.967], [3.132, 6.58, 15.542], [4.896, 1.107, 14.19]]}, "notes_on_the_results": {"known_limit": "Where our DFT code holds a lanthanide's 4f shell in the core, it uses pslibrary's PAW files with an added f projector. That projector was set by agreement with VASP, so a repeat in VASP isn't wholly independent. "}, "run_times": ["melt and quench of 2 cells with the learned potential PET-MAD, 64 runs (174 atoms): 4,081 to 6,000 s each on 4 vCPUs (AMD EPYC).", "r²SCAN relaxation in our DFT code, 128 runs (174 atoms): 169 to 997 s each on 16 vCPUs (AMD EPYC, Intel Xeon).", "HSE06 single point in our DFT code, 4 runs (174 atoms): 548 to 1,548 s each on 16 vCPUs (AMD EPYC, Intel Xeon)."]}